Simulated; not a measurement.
{"formula": "Cu2InGaS4", "space_group": "I-4", "property": "point defect", "of": {"defect": "Cu on In's site"}, "method": {"name": "HSE06 supercell at one k-point, with the atoms held where r²SCAN left them after a search in PBEsol, and corrected for its size", "program": "VASP 6.6.1, with our DFT code for the band gap and the permittivities, and pydefect 0.10.1 for the correction", "known_error": "This sort of defect wasn't checked systematically, but donors' levels deeper than 0.1 eV were 0.3 eV from measured ones on average, and anion vacancies' 0.5 eV."}, "notes": ["Charges from +2 to −4 were calculated, in a supercell of 48 atoms whose images lie 10.1 Å apart. There, at one mean-value k-point, away from Γ, VASP relaxed 20 defect structures with PBEsol, and then, with r²SCAN, the best at each charge that the defect held. A relaxation stops, often at its first step in the second functional, once it is predicted to gain under 4 meV more in the first or 8 meV in the second, and that gain is counted. One that runs out of steps may have up to 50 meV left. The size correction (after Kumagai and Oba) uses a static permittivity of 10.3 to 10.9 by axis.", "Where Cu has a partly filled d or f shell, its levels are less sure, since its structures and spins are r²SCAN's, and a hybrid too can misplace such a shell.", "Each charge's spin was chosen in PBEsol, at a k-point that splits degenerate levels, so a higher one may be the true one. Only the nearest neighbours are listed, so longer bonds may be left out.", "The remaining notes are on the crystal's structure and ground state.", "r²SCAN puts Cu's and Ag's filled d levels too high, so such a compound's gap is typically 0.6 to 1.1 eV too narrow, and can close."], "structure": {"cell": {"a": 5.416, "c": 10.839}, "sites": [["Cu", "2a", 0, 0, 0], ["Cu", "2c", 0, 0.5, 0.25], ["In", "2b", 0, 0, 0.5], ["Ga", "2d", 0, 0.5, 0.75], ["S", "8g", 0.2342, 0.2363, 0.8685]], "relaxed_in": "r²SCAN", "starting_structure": "a calculated one from the Open Quantum Materials Database"}, "values": {"host_band_gap_eV": 1.67, "stable_charges": [0, -1, -2], "transition_levels": [{"charges": "0/-1", "above_valence_band_eV": 0.28, "below_conduction_band_eV": 1.39}, {"charges": "-1/-2", "above_valence_band_eV": 1.03, "below_conduction_band_eV": 0.65}]}, "ground_state": {"method": "r²SCAN", "program": "our DFT code", "energy_above_hull_meV_per_atom": 4, "magnetic_order": "none"}, "notes_on_the_results": {"notes": ["VASP then ran HSE06 on five of the defect's structures and on the perfect cell, with the atoms held. Those are the states that were stable in r²SCAN or might become so, and the hybrid hasn't tested any other charge. The valence-band top is the perfect cell's highest level, moved by r²SCAN's step from its k-point to the true top, and the gap of 1.7 eV is HSE06's by our DFT code.", "As the Fermi level rises through the gap, the defect's charge goes from 0 to −1, then −2. (0/−1) lies 0.28 eV above the valence-band top and 1.39 eV below the conduction-band bottom. (−1/−2) lies 1.03 eV above the valence-band top and 0.65 eV below the conduction-band bottom. No positive state was found to be stable in the gap (though the crossing (+1/0) lies only 0.15 eV inside the valence band).", "Counting from the valence-band top, the study from r²SCAN's energies, in the same gap, has (0/−1) at 0.79 eV; (−1/−2) at 1.34 eV.", "At a charge of −2, it has 4 S at 2.31 Å, where In had 4 S at 2.48 Å. At a charge of −1, with one unpaired electron and 36% of the atoms' spin on one Cu, it has 4 S at 2.29 to 2.35 Å, where In had 4 S at 2.48 Å. At a charge of 0, with two unpaired electrons, it has 4 S at 2.31 Å, where In had 4 S at 2.48 Å."]}, "run_times": {"this_property": ["Our DFT code, r²SCAN single point (8 atoms, 75 k-points): 11 s on 4 vCPUs (AMD EPYC).", "Our DFT code, HSE06 single point (8 atoms, 5×5×5 k-mesh): 37 s on 16 vCPUs (AMD EPYC).", "Our DFT code, r²SCAN single point with band energies (8 atoms, 128 k-points, bands at 4 k-points): 14 s on 4 vCPUs (AMD EPYC).", "Our DFT code, r²SCAN DFPT Γ-point phonons, permittivity and Born charges with their ground state (8 atoms, 245 k-points, further k-points of its own for the field's response): 67 s on 16 vCPUs (AMD EPYC).", "pydefect, finite-size charge corrections, 29 runs: 2 to 4 s each on 4 vCPUs (AMD EPYC), summing to 88 s.", "Its runs, timed or not, include those on the perfect crystal, and the semilocal search for the defect's structures."]}}